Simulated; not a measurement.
{"series": "Guests put into the same voids of amorphous Mo₂C, in which only the guest changes", "guest": "Au", "host": "amorphous Mo₂C", "what": "One extra Au atom, put in turn into each cell's roomiest void and the roomiest that lies 4.5 Å or more from that, and the lowest way that was found out of the place in which it comes to rest. That can be the site of a host atom, which it has pushed away. These are single hops, often uphill or with neighbours moving too, and not a path across the film.", "method": "Plane-wave PAW DFT in our DFT code, in neutral cells at the host's own lattice, with a Gaussian smearing of 0.1 eV and no vibrational terms. r²SCAN relaxed the atoms to about 0.025 eV/Å, and ran climbing-image elastic bands to 0.06, at the one k-point (¼, ¼, ¼) and without the program's default test that a top has only one unstable direction. Its energies are single points with a search for lower electronic states, on a shifted 2×2×2 mesh, with a smooth cutoff centred on 510 eV, and are extrapolated to no smearing. PBEsol and RPBE have the same structures, scaled to the host's volume in that functional, with no relaxation or search of their own, so a very low barrier can come out negative. They start from r²SCAN's state, or for a foreign guest from V to Ni afresh, with a moment on it.", "search": "The learned potential PET-MAD-S 1.6 let the guest fall, up to six times, to any lower state that it found within 2 Å or behind a barrier under 0.3 eV. It then pulled it in up to 16 directions until it rested in a well 2 Å or more away, and relaxed up to six of those paths. r²SCAN ran up to four of the lowest. From r²SCAN's start, another learned potential then made bands to up to 32 points around the guest, and r²SCAN ran up to three of the lowest. Where r²SCAN met a lower start, both searches proposed again from there, for up to six rounds in all. r²SCAN's lowest band from the last start that moves the guest 1.8 Å or more is given, with any that ends in a well preferred.", "definitions": "The solution energy is the cell's with the guest, less the host's and that of an atom of the guest's element. Where the host relaxed to a lower state once the guest was taken out, that state is the reference (host_settled_by_eV). The barrier is the path's top over its start, and the top over the element is the sum of those two. Any settling of the glass along the path counts in its top and end. An element's reference is its crystal, relaxed in each functional: face-centred cubic Au. A rate is (kT/h) exp(−barrier/kT), with that prefactor assumed, for a guest that is already at the start. It ignores the hop back, and so is no rate of diffusion. Neighbours lie within 0.45 Å of the sum of the two covalent radii. Charges and volumes are Bader's, and are null where the program warned of unstable basins at or beside the guest, and for Be, whose charges proved erratic. Moments are Hirshfeld's, and in a host that is otherwise no magnet a small one on the cell alone may be an artefact. atoms_near lists those within 3.6 Å of the guest, by their x, y and z from it in Å. band is at the one k-point, and gives each image's distance of the guest from its start in Å, and its energy in eV. Of the other bands, an unfinished one was usually stopped as too high, so its top is no saddle, and one to no well ends under 0.05 eV below its top. band's_warnings are the program's own codes. estimated_change_at_a_relaxed_volume_eV comes from the pressures and the bulk modulus, and isn't included in any value.", "lab_check": "This missed its check. It rests on three loose measurements of Cu's activation energy, with a mark of 25% on average. The last probably includes the energy of solution, and our mean top over the element is 58% under it. We found no value that we could use for amorphous Ta–N, Ta–Si–N, Ti–Si–N, W–N or a carbide. In 32 scored cases in metallic glasses the same barrier was on average 53% off, and too low in all. So these single hops' barriers and rates shouldn't be taken for those of long-range diffusion. No solution energy was checked.", "known_errors": "Sites differ, so in nitrides and carbides a case's mean solution energy has a standard error of about 0.24 eV (34% of its typical size), and its mean barrier one of 0.23 eV (18%). In other hosts those are 0.16 eV (26%) and 0.18 eV (16%). A missed path leaves a barrier too high, and a missed site leaves a solution energy too high and usually its barrier too low. A settling of the glass that no run exposed counts as binding, and leaves a solution energy too low. The later rounds of the search lowered the first round's top by over 0.1 eV in 161 of 791 voids. In 5% of hops the motion across the top is chiefly the host's, so the barrier of the guest's own step may differ. In 15 cases, a search twice as hard from another seed moved 90 solution energies by a mean of 0.24 eV (31% of their mean size): 22 down and 14 up by over 0.1 eV, and at worst by 2.0. It moved 88 barriers by a mean of 0.29 eV (22% of their mean size): 22 down and 24 up by over 0.1 eV, and at worst by 2.5. It moved those 15 cases' mean barriers by a mean of 0.16 eV (12% of their mean size). Going from the one k-point to the mesh moved 1309 barriers of voids and vacancies by a mean of 0.05 eV (5% of their mean size), and a 3×3×3 mesh then moved 16 voids' barriers by a mean of 0.02 eV (1% of their mean size). VASP's r²SCAN, on the same structures, differed from 23 barriers by a mean of 0.005 eV (0.5% of their mean size). The test of a top's order left 13 voids' barriers unchanged, 12 of them in metallic glasses. Three more, in trial cells of nitrides, gave no comparison, as the repeat found a lower start. No larger cell was tried.", "the_host": {"cells": "3 periodic cells with no surface, chosen from four or five for a low energy and no strong Bragg peak, though so small a cell can be partly ordered or demixed. Learned potentials quenched them from the melt (NEP89, under 1 GPa, at about 40 and 200 K/ps). The learned PET-MAD-S 1.6 annealed each briefly and kept whichever of 470 or more local disturbances, swaps of unlike atoms among them, lowered it, and r²SCAN relaxed it to about zero stress. Such a glass can still settle further, and a deposited film can be more porous, less pure or crystalline.", "atoms_in_a_cell": {"C": 36, "Mo": 72}, "in_r²SCAN_without_spin": {"density_g_cm3": 9.02, "one_cell's_rough_bulk_modulus_GPa": 280, "states_at_the_Fermi_level_per_eV_and_atom": 0.53, "mean_Bader_charges_e": {"C": -1.48, "Mo": 0.74}}}, "over_the_voids": {"top_over_the_element_eV": {"count": 6, "mean": {"r²SCAN": 3.64, "PBEsol": 3.35, "RPBE": 3.52}, "r²SCAN's_range": [2.94], "r²SCAN's_standard_error": 0.26, "methods'_agreement_beyond_0.05_eV": {"on_each_member's_sign": {"agree": 6, "disagree": 0}, "on_each_pair's_order": {"agree": 13, "disagree": 1, "too_close_to_tell": 1}}}}, "voids": [{"cell": 1, "top_over_the_element_eV": {"r²SCAN": 3.15, "PBEsol": 2.94, "RPBE": 3.11}, "in_r²SCAN": {"start's_distance_from_the_void_Å": 0.7, "at_the_start": {"neighbours": {"Mo": {"count": 9, "shortest_Å": 2.55, "mean_Å": 2.86}}, "charge_e": -0.95, "volume_Å³": 19.9, "moment_μB": 0.0}, "host_atoms_displaced_over_1_Å_at_the_start": {"C": 1, "Mo": 2}, "rise_in_the_cell's_pressure_on_insertion_GPa": 3.16, "estimated_change_at_a_relaxed_volume_eV": {"solution_energy": -0.15, "barrier": 0.0}, "at_the_top": {"neighbours": {"Mo": {"count": 7, "shortest_Å": 2.43, "mean_Å": 2.69}}, "charge_e": -0.93, "volume_Å³": 19.9, "moment_μB": 0.0, "atoms_near": "Mo -0.13 -2.11 -1.21; C 2.15 1.43 -0.14; Mo -1.74 1.90 0.49; Mo 0.87 1.97 -1.61; Mo 0.96 1.97 1.58; Mo -1.82 -0.43 1.97; Mo 2.34 -1.44 0.18; Mo -2.72 -0.61 -0.84; C 1.88 -0.28 2.22; C -0.98 1.61 2.65; Mo 0.71 -2.13 2.50; C -2.82 -1.96 0.68; Mo 1.92 -0.97 -2.87"}, "moving_most_across_the_top": "the guest", "at_the_end": {"neighbours": {"Mo": {"count": 9, "shortest_Å": 2.49, "mean_Å": 2.83}}, "charge_e": -0.85, "volume_Å³": 19.5, "moment_μB": 0.0}, "jump_Å": 2.25, "neighbours_left_behind": 4, "other_atoms_that_moved_over_1_Å": ["Mo 2.3", "C 1.6"], "band": [[0.0, 0.0], [0.0, 0.67], [0.0, 0.3], [0.1, 0.35], [0.5, 0.8], [1.1, 1.4], [1.5, 2.02], [1.9, 2.36], [2.3, 2.1], [2.3, 1.03], [2.2, 0.92]], "other_bands'_tops_eV": ["2.68", "2.52 (unfinished)", "2.67 (unfinished)", "2.67 (unfinished)", "7.20 (unfinished)"], "moved_with_spin": false, "rise_in_the_cell's_pressure_from_start_to_top_GPa": 0.03}}, {"cell": 1, "top_over_the_element_eV": {"r²SCAN": 2.94, "PBEsol": 3.16, "RPBE": 2.99}, "in_r²SCAN": {"start's_distance_from_the_void_Å": 0.7, "at_the_start": {"neighbours": {"C": {"count": 1, "shortest_Å": 2.31, "mean_Å": 2.31}, "Mo": {"count": 9, "shortest_Å": 2.62, "mean_Å": 2.72}}, "charge_e": -0.95, "volume_Å³": 17.9, "moment_μB": 0.0}, "host_atoms_displaced_over_1_Å_at_the_start": {"C": 2}, "rise_in_the_cell's_pressure_on_insertion_GPa": 3.41, "estimated_change_at_a_relaxed_volume_eV": {"solution_energy": -0.17, "barrier": -0.21}, "at_the_top": {"neighbours": {"Mo": {"count": 7, "shortest_Å": 2.5, "mean_Å": 2.69}}, "charge_e": -1.01, "volume_Å³": 20.3, "moment_μB": 0.0}, "moving_most_across_the_top": "the guest", "at_the_end": {"neighbours": {"Mo": {"count": 10, "shortest_Å": 2.53, "mean_Å": 2.86}}, "charge_e": -1.04, "volume_Å³": 20.1, "moment_μB": 0.0}, "jump_Å": 2.1, "neighbours_left_behind": 4, "other_atoms_that_moved_over_1_Å": ["Mo 1.7"], "band": [[0.0, 0.0], [0.0, 0.1], [0.1, 0.25], [0.2, 0.31], [0.6, 0.92], [1.4, 1.76], [2.1, 1.47]], "other_bands'_tops_eV": ["1.85", "2.52 (unfinished)", "2.54 (unfinished)", "3.00 (unfinished)", "3.02 (unfinished)"], "moved_with_spin": false, "rise_in_the_cell's_pressure_from_start_to_top_GPa": 1.66}}, {"cell": 2, "took_the_site_of_a_host_atom": "C", "doubts": ["Some of these results are doubtful; see the notes after them."], "top_over_the_element_eV": {"PBEsol": 4.08, "RPBE": 4.2}, "in_r²SCAN": {"start's_distance_from_the_void_Å": 1.0, "at_the_start": {"neighbours": {"Mo": {"count": 9, "shortest_Å": 2.59, "mean_Å": 2.79}}, "charge_e": -0.99, "volume_Å³": 20.1, "moment_μB": 0.0, "atoms_near": "Mo -1.78 -0.70 -1.75; Mo 2.38 0.70 0.92; Mo -1.51 2.13 -0.71; Mo 1.85 -1.53 -1.25; Mo 0.01 -1.62 2.22; C 1.05 0.23 2.63; Mo -2.76 -0.11 0.70; Mo -0.88 0.99 2.53; C 2.67 0.41 -1.14; Mo 1.20 2.48 -1.18; Mo -1.22 -2.79 0.16; C 0.02 -1.36 -2.92; C -2.01 -0.68 2.56; C -2.15 2.28 1.23"}, "host_atoms_displaced_over_1_Å_at_the_start": {"C": 2, "Mo": 2}, "rise_in_the_cell's_pressure_on_insertion_GPa": 3.54, "estimated_change_at_a_relaxed_volume_eV": {"solution_energy": -0.18, "barrier": -0.14}, "at_the_top": {"neighbours": {"Mo": {"count": 7, "shortest_Å": 2.47, "mean_Å": 2.8}}, "charge_e": -0.94, "volume_Å³": 21.8, "moment_μB": 0.0, "atoms_near": "Mo 1.34 -0.22 -2.07; Mo -1.14 -0.27 2.28; Mo -2.15 -1.58 0.03; Mo 1.41 2.28 0.53; C 0.24 1.52 2.30; Mo -2.19 0.71 -1.81; Mo 0.96 -2.83 0.05; C 1.95 1.89 -1.46; C -0.55 0.16 -3.14; Mo 3.02 -0.94 0.62; Mo -1.14 -1.95 -2.50; Mo 2.20 0.84 2.67"}, "moving_most_across_the_top": "the guest", "at_the_end": {"neighbours": {"Mo": {"count": 8, "shortest_Å": 2.51, "mean_Å": 2.77}}, "charge_e": -1.07, "volume_Å³": 21.3, "moment_μB": 0.0}, "jump_Å": 2.58, "neighbours_left_behind": 5, "other_atoms_that_moved_over_1_Å": [], "band": [[0.0, 0.0], [0.1, 0.21], [0.1, 0.21], [0.1, 0.25], [0.1, 0.2], [0.1, 0.2], [0.4, 0.51], [0.8, 1.32], [1.6, 2.0], [2.2, 1.59], [2.6, 1.23]], "other_bands'_tops_eV": ["2.11", "1.97 (unfinished)", "4.44 (unfinished)"], "moved_with_spin": false, "rise_in_the_cell's_pressure_from_start_to_top_GPa": 1.12}, "notes_on_the_results": {"doubts": ["The guest was still finding lower places when its search ended, so fewer ways out of the last were tried."]}}, {"cell": 2, "top_over_the_element_eV": {"r²SCAN": 3.72, "PBEsol": 3.29, "RPBE": 3.64}, "in_r²SCAN": {"start's_distance_from_the_void_Å": 1.8, "at_the_start": {"neighbours": {"Mo": {"count": 8, "shortest_Å": 2.58, "mean_Å": 2.75}}, "charge_e": -0.74, "volume_Å³": 18.5, "moment_μB": 0.0, "atoms_near": "Mo 1.20 -1.96 1.17; Mo -2.51 0.73 0.08; Mo 2.15 -0.41 -1.46; Mo 0.17 1.55 2.14; Mo -0.83 1.23 -2.30; C -0.19 -2.72 -0.48; Mo 1.52 2.23 -0.66; C -2.22 -0.92 1.41; C -2.15 -0.65 -1.81; Mo -0.29 -1.66 -2.38; C 1.61 0.07 2.43; Mo -2.21 -2.18 -0.30; C 0.85 0.02 -3.06; C 2.83 -1.89 -0.31; C 3.30 1.11 -0.52; C -2.05 2.70 -1.03"}, "host_atoms_displaced_over_1_Å_at_the_start": {"C": 1, "Mo": 1}, "rise_in_the_cell's_pressure_on_insertion_GPa": 2.48, "estimated_change_at_a_relaxed_volume_eV": {"solution_energy": -0.09, "barrier": -0.05}, "at_the_top": {"neighbours": {"C": {"count": 1, "shortest_Å": 2.47, "mean_Å": 2.47}, "Mo": {"count": 9, "shortest_Å": 2.43, "mean_Å": 2.73}}, "charge_e": -0.92, "volume_Å³": 17.8, "moment_μB": 0.0}, "moving_most_across_the_top": "the guest", "at_the_end": {"neighbours": {"Mo": {"count": 10, "shortest_Å": 2.56, "mean_Å": 2.81}}, "charge_e": -1.07, "volume_Å³": 19.1, "moment_μB": 0.0}, "jump_Å": 2.37, "neighbours_left_behind": 3, "other_atoms_that_moved_over_1_Å": ["C 3.0", "Mo 1.6"], "band": [[0.0, 0.0], [0.2, 0.35], [0.4, 0.3], [1.4, 0.87], [2.0, 0.46], [2.2, -0.93], [2.4, -1.3]], "other_bands'_tops_eV": ["1.08 (unfinished)", "1.11 (unfinished)", "1.49 (unfinished)", "3.17 (unfinished)", "5.22 (unfinished)"], "moved_with_spin": false, "rise_in_the_cell's_pressure_from_start_to_top_GPa": 0.57}}, {"cell": 3, "top_over_the_element_eV": {"r²SCAN": 3.43, "PBEsol": 3.18, "RPBE": 3.42}, "in_r²SCAN": {"start's_distance_from_the_void_Å": 1.0, "at_the_start": {"neighbours": {"C": {"count": 2, "shortest_Å": 2.2, "mean_Å": 2.33}, "Mo": {"count": 9, "shortest_Å": 2.49, "mean_Å": 2.89}}, "charge_e": -0.5, "volume_Å³": 17.7, "moment_μB": 0.0, "atoms_near": "C -1.37 -0.82 1.51; C -0.34 1.10 -2.17; Mo 1.67 1.42 -1.19; Mo -1.65 1.32 1.51; Mo -0.61 -0.93 -2.44; C 1.57 -1.77 -1.36; Mo 2.03 -1.70 0.66; Mo 0.35 -0.33 2.70; C -1.42 -2.45 -0.92; C 3.05 0.33 0.10; Mo -2.83 -1.21 -0.08; Mo -2.54 1.09 -1.47; Mo 0.90 2.71 1.58; Mo -0.92 -2.84 1.34"}, "host_atoms_displaced_over_1_Å_at_the_start": {"C": 2}, "rise_in_the_cell's_pressure_on_insertion_GPa": 2.19, "estimated_change_at_a_relaxed_volume_eV": {"solution_energy": -0.07, "barrier": -0.07}, "at_the_top": {"neighbours": {"C": {"count": 2, "shortest_Å": 2.47, "mean_Å": 2.48}, "Mo": {"count": 6, "shortest_Å": 2.46, "mean_Å": 2.67}}, "charge_e": -0.62, "volume_Å³": 19.1, "moment_μB": 0.0, "atoms_near": "Mo 1.07 0.89 -2.02; C -1.89 -1.36 0.82; C 2.42 -0.24 -0.59; Mo -2.31 0.74 0.73; Mo -0.38 -1.12 2.29; Mo 1.47 -2.30 -0.12; Mo 0.29 2.60 0.91; Mo 2.34 -0.30 1.75; C 0.81 -2.07 -2.07; C -0.97 0.60 -2.83; C 2.13 1.86 1.65; Mo -1.15 -1.39 -3.01"}, "moving_most_across_the_top": "the guest", "at_the_end": {"neighbours": {"C": {"count": 1, "shortest_Å": 2.24, "mean_Å": 2.24}, "Mo": {"count": 9, "shortest_Å": 2.66, "mean_Å": 2.85}}, "charge_e": -0.72, "volume_Å³": 19.7, "moment_μB": 0.0}, "jump_Å": 2.51, "neighbours_left_behind": 7, "other_atoms_that_moved_over_1_Å": ["Mo 1.8"], "band": [[0.0, 0.0], [0.3, 0.24], [1.0, 0.65], [1.5, 0.5], [1.8, 0.32], [2.0, 0.31], [2.2, 0.17], [2.4, 0.22], [2.5, 0.16]], "other_bands'_tops_eV": ["0.65", "0.65", "0.65", "1.60 (unfinished)"], "moved_with_spin": false, "rise_in_the_cell's_pressure_from_start_to_top_GPa": 0.94}}, {"cell": 3, "doubts": ["Some of these results are doubtful; see the notes after them."], "top_over_the_element_eV": {"PBEsol": 3.47, "RPBE": 3.78}, "in_r²SCAN": {"start's_distance_from_the_void_Å": 0.5, "at_the_start": {"neighbours": {"Mo": {"count": 9, "shortest_Å": 2.39, "mean_Å": 2.75}}, "charge_e": -0.9, "volume_Å³": 17.9, "moment_μB": 0.0}, "host_atoms_displaced_over_1_Å_at_the_start": {}, "rise_in_the_cell's_pressure_on_insertion_GPa": 3.68, "estimated_change_at_a_relaxed_volume_eV": {"solution_energy": -0.19, "barrier": 0.1}, "at_the_top": {"neighbours": {"C": {"count": 1, "shortest_Å": 2.52, "mean_Å": 2.52}, "Mo": {"count": 9, "shortest_Å": 2.44, "mean_Å": 2.78}}, "charge_e": -0.99, "volume_Å³": 18.9, "moment_μB": 0.0, "atoms_near": "Mo -1.92 1.21 0.89; C 1.99 0.27 1.53; Mo -0.19 -1.24 -2.27; Mo 1.47 1.67 -1.39; Mo 2.31 -1.26 0.02; Mo -2.52 -0.85 -0.94; Mo 0.64 -0.82 2.65; Mo -1.10 -2.48 1.13; Mo 1.03 2.23 1.75; C 1.09 -2.49 1.40; Mo -1.34 1.68 -2.25; C -1.34 -2.76 -1.00; C 1.52 0.23 -2.97; C 1.60 -2.42 -1.79; Mo -0.25 3.46 -0.33; C -3.03 1.42 -1.02"}, "moving_most_across_the_top": "C, 5.3 Å from the guest", "at_the_end": {"neighbours": {"C": {"count": 1, "shortest_Å": 2.53, "mean_Å": 2.53}, "Mo": {"count": 10, "shortest_Å": 2.64, "mean_Å": 2.83}}, "charge_e": -1.04, "volume_Å³": 19.5, "moment_μB": 0.0}, "jump_Å": 2.18, "neighbours_left_behind": 4, "other_atoms_that_moved_over_1_Å": ["Mo 2.2", "Mo 2.0", "Mo 1.2", "C 1.1", "Mo 1.1"], "band": [[0.0, 0.0], [0.3, 0.09], [0.6, 0.11], [0.8, 0.36], [1.0, -0.33], [1.1, -0.54], [1.3, -1.48], [2.1, -2.13], [2.2, -2.4], [2.2, -1.27], [2.2, -1.59]], "band's_warnings": ["neb_end_point"], "other_bands'_tops_eV": ["1.43 (unfinished)", "1.44 (unfinished)", "1.47 (unfinished)", "1.61 (unfinished)", "1.63 (unfinished)"], "moved_with_spin": false, "rise_in_the_cell's_pressure_from_start_to_top_GPa": -1.03}, "notes_on_the_results": {"doubts": ["The motion across the top is chiefly that of other atoms, so the barrier of the hopping atom's own step may differ.", "Between its ends the band dips 0.8 eV below both, so the barrier isn't that of leaving the lowest state on the way."]}}], "run_times": ["a search for paths on the learned potential PET-MAD-S 1.6 (109 atoms): 3,975 s on 16 vCPUs (AMD EPYC).", "r²SCAN relaxations and elastic bands in our DFT code, for a guest in a void, 22 runs (109 atoms): 34 to 102 s each on one H100.", "searches for saddles and their ends with a learned potential, and not DFT, 12 runs (109 atoms): 36 to 268 s each on one shared H100.", "searches for lower electronic states, and single points in r²SCAN, PBEsol and RPBE, in our DFT code, 8 runs (108 to 109 atoms): 29 to 102 s each on one H100.", "a search for paths on the learned potential PET-MAD-S 1.6, 4 runs (109 atoms): 1,589 to 1,844 s each on 4 vCPUs (AMD EPYC).", "r²SCAN relaxation of an element's crystal in our DFT code (1 atoms): 7 s on 8 vCPUs (AMD EPYC).", "PBEsol relaxation of an element's crystal in our DFT code (1 atoms): 7 s on 8 vCPUs (AMD EPYC).", "RPBE relaxation of an element's crystal in our DFT code (1 atoms): 7 s on 8 vCPUs (AMD EPYC).", "searches for lower electronic states, and single points in r²SCAN, PBEsol and RPBE, in our DFT code (108 atoms): 27 s on one H200."]}